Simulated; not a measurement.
{"formula": "NaSr2LaTi4O12", "space_group": "P-42m", "property": "effective masses", "method": {"name": "r²SCAN without spin–orbit coupling or phonons, as the bare bands' conductivity masses, averaged over each edge's carriers at 300 K", "program": "The DFT code and BoltzTraP2 26.3.1", "known_error": "In our tests against HSE06 with spin–orbit coupling, r²SCAN's mean masses were 8% off for the electrons of 12 semiconductors and 13% off for the holes of nine, which were mostly too light."}, "notes": ["A carrier's mass is the harmonic mean over directions.", "The distance to the next band is the least at one k-point, among the states within 0.1 eV of the edge.", "The calculated cell is nearly 2 copies of a smaller one. That folds the bands, so the next band can be the same one, brought from another wavevector.", "The remaining notes are on the crystal's structure and ground state.", "The gap in r²SCAN is typically 20 to 30% too narrow, by our tests."], "structure": {"cell": {"a": 5.478, "c": 7.826}, "sites": [["Na", "1a", 0, 0, 0], ["Sr", "1b", 0.5, 0.5, 0.5], ["Sr", "1c", 0, 0, 0.5], ["La", "1d", 0.5, 0.5, 0], ["Ti", "4m", 0, 0.5, 0.2479], ["O", "2e", 0.5, 0, 0], ["O", "2f", 0.5, 0, 0.5], ["O", "4n", 0.223, 0.223, 0.249], ["O", "4n", 0.2871, 0.2871, 0.7545]], "relaxed_in": "r²SCAN", "starting_structure": "a calculated one from the Materials Project"}, "values": {"electron_mass_mₑ": 0.8, "electron_masses_by_direction_mₑ": {"in the ab plane": 1.1, "along c": 0.53}, "electron_density_of_states_mass_mₑ": 1.5, "effective_density_of_conduction_states_at_300_K_per_cm3": 4.6e+19, "distance_to_the_next_conduction_band_eV": 0.0, "hole_mass_mₑ": 2.1, "hole_masses_by_direction_mₑ": {"in the ab plane": 3.1, "along c": 1.3}, "hole_density_of_states_mass_mₑ": 2.3, "effective_density_of_valence_states_at_300_K_per_cm3": 8.5e+19, "distance_to_the_next_valence_band_eV": 0.25}, "ground_state": {"method": "r²SCAN", "program": "dft", "energy_above_hull_meV_per_atom": 14, "magnetic_order": "none"}, "run_times": {"this_property": ["r²SCAN single point with band energies (20 atoms, 36 k-points, bands at 32 k-points): 12 s on 4 vCPUs (AMD EPYC).", "r²SCAN single point with band energies, 5 runs (20 atoms, 36 k-points): from 11 s (bands at 95 k-points) to 68 s (bands at 320 k-points) on 16 vCPUs (Intel Xeon), summing to 2.9 min.", "BoltzTraP2, band interpolation and Boltzmann transport (20 atoms, 11 bands, 495 irreducible k-points): 11 s on 4 vCPUs (AMD EPYC).", "Together these used 47 vCPU-minutes."]}}